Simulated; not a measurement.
{"formula": "Fe7Al", "space_group": "I4/mmm", "property": "phonon-limited electrical resistivity", "method": {"name": "Harmonic phonons and their coupling to each spin's electrons by linear response in PBEsol, without spin–orbit coupling, and then the Boltzmann equation with the spins held in the ground state's order, whose result our own script scales to the converged plasma energies", "program": "dft", "known_error": "It leaves out magnons and disorder of the spins, and in our tests it gave 0.24 to 0.79 times the measured resistivities of seven magnets that are ordered at 300 K, and Fe's current a polarisation of 21%, against 77% measured in a film (arXiv:2412.20531)."}, "notes": ["The mesh of phonons stands for a supercell 11 Å wide.", "The resistivity that is given without an axis is the inverse of the conductivity's mean over directions, any mean free path is a mean too, and each plasma energy a root mean square.", "Magnons and disorder of the spins are left out. They add to the resistivity and mix the two spins' currents, the more so the nearer the ordering temperature is, which isn't calculated here.", "A magnet's phonons are interpolated plainly, with no correction from the mesh for the Fermi surface, which can put λ a fifth or more off.", "These numbers are for spins that are held in order, which can itself make directions differ. If the real crystal orders only below 300 K, or not at all, then at 300 K its current isn't polarised, and any disordered moments may scatter more than the phonons do.", "It's in PBEsol since we don't run r²SCAN's linear response on magnets.", "The remaining notes are on the crystal's structure and ground state.", "r²SCAN puts the magnetic metals Cr, Fe and Co too low in energy beside many of their compounds, so one that has been made can seem unstable, most of all where that element is among its competing phases.", "r²SCAN can give a metal moments that are too large, or that the real one lacks, and can choose the wrong order."], "caution": "Some of these results are doubtful; see the notes after them.", "structure": {"cell": {"a": 4.067, "c": 11.473}, "sites": [["Fe", "2a", 0, 0, 0], ["Fe", "4e", 0, 0, 0.2523], ["Fe", "8g", 0, 0.5, 0.1286], ["Al", "2b", 0, 0, 0.5]], "relaxed_in": "r²SCAN", "starting_structure": "a calculated one from the Alexandria database"}, "values": {"resistivity_300K_microohm_cm": 48, "resistivity_by_axis_300K_microohm_cm": {"a": 41, "c": 72}, "current_weighted_mean_free_path_300K_nm": 3.3, "currents_spin_polarisation_towards_the_majority_percent": 7, "largest_size_of_that_polarisation_along_any_direction_percent": 30, "carriers_by_spin": {"majority": {"plasma_energy_eV": 2.4, "states_at_fermi_level_per_eV_per_atom": 0.87, "electron_phonon_coupling_lambda": 0.58, "transport_electron_phonon_coupling": 0.52}, "minority": {"plasma_energy_eV": 1.7, "states_at_fermi_level_per_eV_per_atom": 0.36, "electron_phonon_coupling_lambda": 0.28, "transport_electron_phonon_coupling": 0.28}}}, "ground_state": {"method": "r²SCAN", "program": "dft", "energy_above_hull_meV_per_atom": 5, "magnetic_order": "ferromagnetic"}, "notes_on_the_results": {"notes": ["The values aren't for the structure given, but for the one to which it relaxes again in PBEsol, where its volume is 6.7% smaller. The moments within its atoms' spheres are 25% below the ground state's, and its net moment is 13.83 μB per formula unit, against the ground state's 17.60.", "The current is shared between the spins by Ziman's formula, as if only phonons scattered, and no collision flipped a spin. Its polarisation is then +7% in the mean over directions, and runs from +1% to +30% with the direction.", "Any mean free path isn't scaled to the converged plasma energies, and its convergence wasn't checked. With an eighth of the points on the mesh for the Fermi surface, the resistivity differs by up to 3%. For any spin that carries much of the current, the full mesh's density of states is within 3% of the converged one. The phonons' own mesh wasn't refined. At q = (0.5, 0, 0.5) in the reciprocal axes of the cell that is given, where a distortion would double the primitive cell, the phonons are merely interpolated, so an instability there could be missed."]}, "run_times": {"this_property": ["PBEsol single point, 2 runs (8 atoms, spin-polarised): 6 s (100 k-points) and 16 s (972 k-points) on 4 vCPUs (AMD EPYC).", "PBEsol relaxation (8 atoms, 400 k-points, spin-polarised, 9 steps): 21 s on 4 vCPUs (AMD EPYC).", "PBEsol DFPT electron–phonon coupling with its ground state and Boltzmann resistivity (8 atoms, 432 k-points, 16-point q-mesh, 8,192-point fine k- and q-mesh, spin-polarised): 48 min on 60 vCPUs (Intel Xeon).", "Together these used 48 vCPU-hours."]}}